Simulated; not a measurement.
{"material": "amorphous SiO₂/largely crystalline HfO₂ with an oxide layer of 50% Nb and 50% W", "family": "dipole layers between amorphous silica and largely crystalline hafnia", "design": {"dopant": "W", "codopant": "Nb", "share": 50}, "added_cations_1e14_per_cm2": {"Nb": 3.63, "W": 3.63}, "method": "Learned potentials made this structure. NEP89 quenched the two films, and PET-MAD relaxed them, and then, with every mass set to 25 u, melted the middle of the stack at 5000 K, held it at 3200 K for 4.5 ps, cooled it to 1400 K in 9 ps and then to 100 K, and relaxed it. r²SCAN at 500 eV (PAW, Γ point, dipole correction) then relaxed it for up to 12 steps, towards 0.12 eV/Å. Atoms tagged 0 stayed where the potentials put them, and those tagged 2 moved as one body. The undoped stacks' and crystalline oxides' values were calculated beforehand in the DFT code, with the same PAW files. A threshold shift is the vacuum step of a blank, which is the same stack with a layer of HfO₂, less this stack's.", "check_against_measurements": "This method missed its check: for six elements, differences between mean shifts were 0.32 V off, where 0.25 was allowed and predicting no change gives 0.44. That supports a large change's direction, and not its size. The other quantities are unchecked. No measured shift was compared for Nb. No measured shift was compared for W.", "limits": "There is no silicon channel, gate metal or fixed charge, and the layer was put at the interface by hand. The potentials have no explicit long-range electrostatics. PET-MAD's energies favour large dipoles more than r²SCAN's do, so it probably exaggerates differences between layers. The slab's free faces can set its gap. The melt's height is fixed by an assumed volume for each oxide, which the added thickness mostly repeats.", "note": "This is one small glass. Its step scatters from glass to glass by 0.6 to 1.2 V, depending on the layer, so only the mean of many is a prediction. A state's shares are as the DFT code divides it among the atoms, and another division would give other shares.", "zero_of_the_shifts": "The blank only adds HfO₂ to HfO₂, which should shift nothing, yet its vacuum step lies 0.26 ± 0.05 V from that of the stack with no layer, for an unknown cause. So the zero of these shifts is unsure by about that much, and those from the blank were mostly more negative than the measured ones. This layer's mean shift is negative from the blank and positive from the stack with no layer, so the calculation doesn't show which way it moves a threshold.", "threshold_shift_of_all_cells_V": {"mean": -0.251, "standard_error": 0.067, "cells": 125, "mean_from_the_stack_with_no_layer": 0.015}, "r2SCAN": {"vacuum_step_hafnia_less_silica_eV": -1.907, "slab_gap_eV": 3.203, "highest_filled_state_shares": {"O": 0.95, "Si": 0.0, "Hf": 0.04, "W": 0.0, "Nb": 0.01}, "lowest_empty_state_shares": {"O": 0.37, "Si": 0.0, "Hf": 0.05, "W": 0.35, "Nb": 0.23}, "threshold_shift_V": 0.13, "largest_force_left_eV_per_angstrom": 0.087, "dopants": {"Nb": {"effective_coordination_number": 4.5, "oxygen_bond_angstrom": 1.9, "share_of_its_oxygens_on_Si": 0.21, "share_of_its_oxygens_on_Hf": 0.47}, "W": {"effective_coordination_number": 4.34, "oxygen_bond_angstrom": 1.821, "share_of_its_oxygens_on_Si": 0.21, "share_of_its_oxygens_on_Hf": 0.37}}, "Si_O_Si_bridges": 43, "oxygens_on_one_Si": 10, "O_O_bonds": 0}, "structure_from_the_learned_potentials": {"cell_angstrom": [10.5, 10.5, 31.0], "elements": "O O Si O Si Si Si O O O O Si O O O O O O O Si O Si O Si O Si Si O O Si O Si O O O O O Si O O Si O Si Si O O Si O O O O Si Si O O O Si O Si O O O O O O O O Si O Si Si O O O O O Hf O O Hf Hf Hf O O Hf O O O O O Hf O O Hf Hf Hf Hf O O O O O Hf O Hf O O O Hf O O O O O O O Hf Hf Hf Hf Hf O Hf Hf O O O O O O Hf O O Hf O O O Hf O O Hf O O O W O Nb Nb O O W O O O O O O O O O O W O O O O O W O Nb O O O Nb", "tags": "101011100100100101101010100100100100001110111010000001001110011101100010112121111111211222211212121111211221211222221111112121111111211112211111111111111111111111111111111111", "positions_angstrom": [[3.973, 1.246, 10.083], [4.858, 1.587, 7.778], [4.826, 6.656, 9.627], [4.294, 5.002, 6.856], [0.779, 3.346, 11.125], [3.221, 1.922, 11.341], [4.404, 6.834, 13.906], [9.667, 4.363, 6.261], [8.791, 8.791, 8.404], [1.848, 2.288, 10.55], [9.619, 6.216, 7.924], [8.195, 3.984, 6.881], [1.704, 4.548, 11.74], [8.882, 0.385, 5.309], [7.023, 5.058, 6.525], [10.328, 4.047, 10.035], [2.601, 3.229, 6.045], [2.905, 0.965, 12.595], [8.108, 2.788, 10.831], [2.325, 1.642, 6.145], [3.365, 8.032, 14.243], [7.65, 1.052, 6.155], [5.607, 7.802, 10.414], [9.894, 7.629, 8.66], [8.287, 8.127, 11.826], [5.708, 5.776, 7.113], [1.197, 8.036, 6.384], [9.304, 0.702, 18.688], [0.794, 8.129, 7.982], [0.125, 5.529, 6.83], [6.276, 9.823, 11.818], [8.999, 10.402, 8.41], [2.305, 1.253, 7.749], [3.655, 5.582, 13.194], [0.942, 1.291, 5.403], [7.701, 0.554, 7.707], [5.988, 5.991, 8.701], [3.509, 1.893, 8.655], [8.577, 0.391, 12.301], [10.077, 6.351, 12.61], [3.32, 4.798, 11.818], [0.524, 9.231, 5.532], [7.734, 9.524, 12.445], [5.255, 8.578, 11.75], [10.315, 2.283, 11.93], [8.339, 3.732, 8.478], [10.072, 0.718, 17.302], [3.242, 3.494, 8.665], [4.696, 9.592, 7.221], [5.389, 7.23, 6.451], [7.774, 2.646, 6.102], [4.857, 0.524, 6.52], [4.173, 8.086, 7.129], [8.306, 5.526, 10.73], [3.883, 7.493, 8.623], [3.593, 0.827, 5.536], [8.694, 4.085, 10.016], [10.24, 2.312, 16.883], [9.141, 6.809, 11.374], [1.544, 5.079, 7.49], [6.196, 0.616, 5.622], [1.593, 9.869, 14.497], [3.961, 5.673, 10.589], [10.122, 7.373, 10.221], [0.556, 6.672, 5.764], [9.268, 0.586, 9.87], [3.947, 3.293, 11.832], [10.387, 0.167, 5.889], [2.803, 8.039, 6.268], [2.924, 4.26, 7.26], [9.051, 1.504, 11.218], [10.269, 0.291, 7.5], [4.999, 2.804, 22.361], [8.411, 0.917, 22.826], [6.037, 4.498, 23.867], [7.657, 6.186, 21.165], [1.762, 6.244, 24.844], [4.978, 6.288, 22.445], [4.387, 2.524, 18.611], [1.456, 6.248, 21.019], [7.067, 5.899, 15.747], [2.997, 0.768, 19.119], [7.343, 2.707, 21.278], [8.376, 7.993, 22.926], [9.447, 0.995, 24.622], [4.989, 4.653, 20.429], [4.397, 9.8, 18.957], [6.035, 0.997, 23.874], [8.233, 2.745, 24.968], [3.091, 7.996, 24.805], [6.925, 6.25, 23.249], [6.702, 0.924, 19.556], [9.201, 10.442, 16.145], [1.762, 9.741, 24.847], [4.026, 7.989, 22.981], [6.925, 2.746, 23.249], [1.228, 3.019, 21.18], [8.231, 6.24, 24.964], [2.986, 8.009, 21.123], [7.199, 6.03, 17.785], [9.857, 9.893, 20.928], [1.596, 1.076, 20.633], [9.449, 4.496, 24.609], [2.22, 6.336, 19.193], [5.548, 2.547, 20.265], [3.087, 0.994, 24.795], [0.01, 2.738, 23.906], [5.332, 7.295, 19.307], [6.925, 9.748, 23.252], [8.406, 4.405, 22.867], [2.51, 6.288, 22.992], [8.23, 9.742, 24.975], [0.009, 6.243, 23.908], [0.009, 9.741, 23.917], [6.034, 7.997, 23.876], [0.722, 4.491, 25.682], [3.944, 4.591, 22.886], [4.054, 0.995, 22.966], [6.366, 9.416, 19.229], [8.675, 4.356, 20.759], [3.287, 7.952, 19.016], [6.858, 0.988, 15.54], [9.447, 7.996, 24.618], [8.952, 8.017, 20.957], [3.089, 4.497, 24.794], [2.002, 4.391, 16.735], [1.344, 3.318, 19.079], [2.481, 9.894, 22.935], [7.007, 4.045, 19.259], [5.255, 6.316, 15.181], [9.19, 6.775, 18.03], [4.952, 9.736, 22.476], [0.722, 0.996, 25.691], [8.577, 0.918, 20.581], [6.438, 2.724, 13.347], [9.751, 2.528, 20.78], [10.115, 6.833, 19.793], [1.761, 2.743, 24.842], [0.721, 7.99, 25.689], [7.294, 9.517, 21.158], [1.327, 9.554, 21.265], [2.64, 4.484, 21.283], [0.102, 4.77, 21.368], [2.447, 2.584, 22.925], [6.179, 2.524, 15.012], [2.633, 1.66, 17.232], [1.328, 8.71, 16.195], [3.458, 3.255, 17.05], [8.339, 5.613, 14.285], [4.697, 4.935, 17.718], [10.194, 5.832, 14.436], [3.743, 9.124, 11.933], [9.483, 4.667, 18.76], [0.429, 7.848, 21.836], [9.897, 5.462, 16.436], [2.872, 8.218, 17.008], [0.57, 4.389, 14.267], [6.407, 9.492, 17.218], [0.089, 7.986, 17.321], [4.096, 1.199, 20.795], [4.402, 2.94, 15.437], [5.783, 5.456, 19.012], [5.519, 7.483, 12.924], [8.09, 8.252, 19.039], [0.958, 10.417, 17.087], [7.471, 9.26, 14.018], [4.409, 0.018, 14.604], [3.172, 9.888, 13.612], [1.939, 9.468, 19.348], [7.636, 9.515, 15.859], [0.73, 7.269, 14.92], [8.132, 7.68, 16.121], [7.024, 3.842, 15.895], [0.315, 3.917, 17.638]]}, "structure_after_r2SCAN": {"cell_angstrom": [10.5, 10.5, 31.0], "elements": "O O Si O Si Si Si O O O O Si O O O O O O O Si O Si O Si O Si Si O O Si O Si O O O O O Si O O Si O Si Si O O Si O O O O Si Si O O O Si O Si O O O O O O O O Si O Si Si O O O O O Hf O O Hf Hf Hf O O Hf O O O O O Hf O O Hf Hf Hf Hf O O O O O Hf O Hf O O O Hf O O O O O O O Hf Hf Hf Hf Hf O Hf Hf O O O O O O Hf O O Hf O O O Hf O O Hf O O O W O Nb Nb O O W O O O O O O O O O O W O O O O O W O Nb O O O Nb", "tags": "101011100100100101101010100100100100001110111010000001001110011101100010112121111111211222211212121111211221211222221111112121111111211112211111111111111111111111111111111111", "positions_angstrom": [[3.929, 1.234, 10.09], [4.858, 1.587, 7.778], [4.807, 6.632, 9.635], [4.294, 5.002, 6.856], [0.742, 3.319, 11.154], [3.175, 1.855, 11.377], [4.372, 6.76, 13.969], [9.667, 4.363, 6.261], [8.791, 8.791, 8.404], [1.795, 2.234, 10.608], [9.619, 6.216, 7.924], [8.195, 3.984, 6.881], [1.667, 4.53, 11.753], [8.882, 0.385, 5.309], [7.023, 5.058, 6.525], [10.304, 4.012, 10.051], [2.601, 3.229, 6.045], [2.884, 0.867, 12.63], [8.065, 2.771, 10.824], [2.325, 1.642, 6.145], [3.352, 7.964, 14.349], [7.65, 1.052, 6.155], [5.562, 7.751, 10.487], [9.894, 7.629, 8.66], [8.263, 8.116, 11.839], [5.708, 5.776, 7.113], [1.197, 8.036, 6.384], [9.141, 0.603, 18.907], [0.794, 8.129, 7.982], [0.125, 5.529, 6.83], [6.225, 9.76, 11.938], [8.999, 10.402, 8.41], [2.305, 1.253, 7.749], [3.624, 5.544, 13.202], [0.942, 1.291, 5.403], [7.701, 0.554, 7.707], [5.988, 5.991, 8.701], [3.509, 1.893, 8.655], [8.524, 0.377, 12.295], [10.0, 6.356, 12.705], [3.289, 4.761, 11.822], [0.524, 9.231, 5.532], [7.715, 9.497, 12.504], [5.223, 8.505, 11.84], [10.252, 2.284, 11.963], [8.339, 3.732, 8.478], [9.911, 0.645, 17.523], [3.242, 3.494, 8.665], [4.696, 9.592, 7.221], [5.389, 7.23, 6.451], [7.774, 2.646, 6.102], [4.857, 0.524, 6.52], [4.173, 8.086, 7.129], [8.303, 5.506, 10.763], [3.883, 7.493, 8.623], [3.593, 0.827, 5.536], [8.673, 4.069, 10.024], [10.049, 2.227, 17.075], [9.125, 6.799, 11.403], [1.544, 5.079, 7.49], [6.196, 0.616, 5.622], [1.61, 9.84, 14.703], [3.942, 5.627, 10.587], [10.101, 7.352, 10.233], [0.556, 6.672, 5.764], [9.266, 0.582, 9.873], [3.882, 3.241, 11.865], [10.387, 0.167, 5.889], [2.803, 8.039, 6.268], [2.924, 4.26, 7.26], [9.01, 1.49, 11.22], [10.269, 0.291, 7.5], [4.808, 2.704, 22.574], [8.215, 0.818, 23.041], [5.845, 4.39, 24.078], [7.497, 6.079, 21.384], [1.57, 6.137, 25.055], [4.794, 6.172, 22.652], [4.216, 2.423, 18.829], [1.29, 6.153, 21.206], [6.991, 5.778, 15.872], [2.839, 0.659, 19.314], [7.154, 2.617, 21.488], [8.189, 7.892, 23.138], [9.255, 0.888, 24.833], [4.836, 4.556, 20.563], [4.256, 9.703, 19.14], [5.844, 0.89, 24.086], [8.041, 2.638, 25.18], [2.9, 7.888, 25.017], [6.733, 6.142, 23.46], [6.541, 0.833, 19.759], [9.085, 10.329, 16.356], [1.57, 9.634, 25.059], [3.836, 7.874, 23.193], [6.734, 2.639, 23.461], [1.058, 2.92, 21.368], [8.039, 6.132, 25.176], [2.828, 7.896, 21.322], [7.075, 5.917, 17.917], [9.688, 9.807, 21.159], [1.437, 0.977, 20.83], [9.257, 4.388, 24.82], [2.066, 6.245, 19.383], [5.362, 2.432, 20.463], [2.896, 0.886, 25.006], [-0.181, 2.63, 24.117], [5.186, 7.181, 19.439], [6.734, 9.64, 23.464], [8.224, 4.298, 23.077], [2.325, 6.178, 23.205], [8.039, 9.634, 25.186], [-0.182, 6.136, 24.12], [-0.182, 9.634, 24.128], [5.843, 7.89, 24.087], [0.53, 4.383, 25.893], [3.75, 4.482, 23.103], [3.867, 0.888, 23.18], [6.226, 9.332, 19.366], [8.506, 4.26, 20.96], [3.144, 7.848, 19.212], [6.759, 0.869, 15.629], [9.256, 7.888, 24.829], [8.787, 7.93, 21.164], [2.898, 4.39, 25.005], [1.873, 4.253, 16.921], [1.151, 3.202, 19.266], [2.294, 9.781, 23.15], [6.888, 3.951, 19.441], [5.201, 6.194, 15.244], [9.059, 6.696, 18.214], [4.764, 9.626, 22.703], [0.53, 0.888, 25.902], [8.401, 0.823, 20.798], [6.257, 2.593, 13.438], [9.573, 2.431, 21.013], [9.97, 6.765, 19.989], [1.569, 2.635, 25.053], [0.529, 7.882, 25.9], [7.118, 9.415, 21.355], [1.161, 9.457, 21.462], [2.477, 4.384, 21.472], [-0.065, 4.674, 21.555], [2.256, 2.486, 23.139], [6.052, 2.399, 15.112], [2.531, 1.535, 17.407], [1.19, 8.684, 16.391], [3.336, 3.132, 17.217], [8.274, 5.529, 14.41], [4.593, 4.789, 17.846], [10.11, 5.825, 14.537], [3.702, 9.02, 12.043], [9.358, 4.603, 18.943], [0.261, 7.751, 22.053], [9.784, 5.389, 16.579], [2.719, 8.15, 17.198], [0.541, 4.417, 14.359], [6.334, 9.442, 17.373], [-0.063, 7.919, 17.489], [3.934, 1.079, 21.007], [4.29, 2.778, 15.608], [5.656, 5.338, 19.155], [5.51, 7.418, 13.016], [7.934, 8.136, 19.24], [0.816, 10.362, 17.338], [7.568, 9.231, 14.095], [4.421, -0.053, 14.644], [3.137, 9.813, 13.714], [1.801, 9.36, 19.56], [7.538, 9.429, 15.967], [0.598, 7.278, 15.074], [7.983, 7.593, 16.241], [6.915, 3.723, 15.964], [0.163, 3.839, 17.805]]}, "run_times": ["melt and quench of 2 cells with the learned potential PET-MAD, 64 runs (174 atoms): 2,181 to 5,642 s each on 4 vCPUs (AMD EPYC, Intel Xeon).", "r²SCAN relaxation, 128 runs (174 atoms): 111 to 949 s each on 16 vCPUs (AMD EPYC, Intel Xeon).", "HSE06 single point, 4 runs (174 atoms): 442 to 530 s each on 16 vCPUs (AMD EPYC)."]}